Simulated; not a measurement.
{"material": "Y₃Si₅ on ZnO(0001)", "family": "contacts to zinc oxide and gallium oxide", "design": {"semiconductor": "ZnO", "face": "(0001)", "contact": "Y3Si5"}, "name": "Y₃Si₅ on ZnO(0001)", "semiconductor": "ZnO", "semiconductor_face": "(0001)", "contact": "Y3Si5", "contact_structure": "AlB₂ type with ordered vacancies", "contact_space_group": "P-62m", "spin": "none, so any magnetic order is left out", "terminating_element": null, "segregated_element": null, "method": "Periodic cells of alternating semiconductor and contact, each with two interfaces and its own orientation of the contact, which takes the strain. The learned potential PET-MAD chose each cell's endings and arrangement. Our DFT code then relaxed all but the semiconductor's middle in r²SCAN (PAW, 480 eV). A barrier joins r²SCAN's Fermi level to the bulk's HSE06 band edges through the electrostatic potential in that middle, with spin–orbit coupling in the valence edge. It is the named face's, and the interface energy is the mean of that face's and the opposite one's. The interface energy is against the bulk semiconductor and the strained contact, whose strain energy is the learned potential's, at the chemical potentials given, which are in the middle of any range that is left free, and against the pure element for any added atoms. That with no reservoir has each cell at the potentials that favour it least, of those that the two crystals allow. A relaxation has settled once its forces are under 0.12 eV/Å and the next step promises under 0.03 eV, or once they are under 0.35 eV/Å and two steps have gained under 0.03 eV.", "check_against_measurements": {"summary": "This method failed its comparison with measurements on such contacts. Against published electron barriers of 28 contacts on ZnO and β-Ga₂O₃, it was 0.57 eV off (root mean square), and 0.28 eV too low on average. The difference between two contacts was 0.75 eV off, which is worse than the 0.25 eV of predicting none, as it makes barriers vary with the metal far more than measured ones do. Compounds and interface energies are unchecked. That comparison came before the search was made to favour stoichiometric faces, and a rerun of most of its cases was still worse than predicting none. The calculated gaps of ZnO and β-Ga₂O₃ are only 2.50 and 4.19 eV, against a measured 3.35 (as quoted in Allen's thesis, University of Canterbury, 2008) and 4.88 (as quoted by Mock et al., Physical Review B 96, 245205, 2017), so hole barriers are probably too low. So these values are this method's, and aren't known to be a real contact's.", "properties": {}}, "notes": ["on this polar face the barrier is rough, as the potential's slope in the semiconductor's middle is followed in a straight line to the face", "every interface is clean and at 0 K; the search lets the outer 3 to 4 Å of each crystal mix, which for a reactive metal can take up most or all of the contact, as that may be only 11 Å thick", "the search is short and can miss the lowest arrangement, and the barriers have no image lowering or band bending", "the k-mesh is shifted to leave out the zone's centre, so states at a band's very edge aren't sampled; a negative barrier means that the Fermi level lies in the band, and its size is rough", "VASP supplied the band edges' small steps from the k-mesh to the true extrema, and the spin–orbit shift", "in choosing the cells, any more or less O than a stoichiometric face has was priced at whichever end of the semiconductor's range of chemical potentials favours it least", "the search could add or remove outer atoms, so the element that meets the contact needn't be the one that usually ends this face"], "caution": "Some of these results are doubtful; see the notes after them.", "electron_barrier_eV": -0.07, "hole_barrier_eV": 2.57, "hse06_band_gap_eV": 2.5, "interface_energy_J_per_m2": -3.86, "interface_energy_with_no_reservoir_J_per_m2": -1.14, "values_are": "means over the cells", "cells_without_a_result": 0, "barrier_standard_error_eV": 0.27, "barrier_standard_error_is": "from the 0.27 eV by which such a contact's cells usually scatter", "chemical_potentials_against_the_elements_eV": {"Zn": -1.64, "O": -1.64, "Y": -0.96, "Si": -0.58}, "cells": [{"contact_face": "(0001)", "contact_strains_percent": [-2.4, -2.4], "area_angstrom2": 36.3, "formula": "O36Si15Y15Zn32", "electron_barrier_eV": -0.07, "hole_barrier_eV": 2.57, "interface_energy_J_per_m2": -3.86, "rough_electron_barrier_at_the_opposite_face_eV": 0.25, "depth_of_the_deepest_atom_whose_bonding_differs_from_the_bulks_angstrom": 5.8, "k_mesh": [6, 6, 1], "largest_force_eV_per_angstrom": 0.06, "relaxation_settled": true, "thickest_mixed_layer_angstrom": 2.6, "contact_atoms": 30, "contact_atoms_over_3.6_angstrom_from_the_semiconductors": 15, "structure_from_the_learned_potential": {"lattice_angstrom": [[6.478, 0.0, 0.0], [-3.239, 5.61, 0.0], [-2.164, 0.086, 40.091]], "species": ["Si", "Si", "Si", "Si", "Si", "Y", "Y", "Y", "O", "O", "O", "O", "Y", "Zn", "Zn", "Zn", "Zn", "O", "O", "O", "O", "Zn", "Zn", "Zn", "Zn", "O", "O", "O", "O", "Zn", "Zn", "Zn", "Zn", "O", "O", "O", "O", "Zn", "Zn", "Zn", "Zn", "O", "O", "O", "O", "Zn", "Zn", "Zn", "Zn", "O", "O", "O", "O", "Zn", "Zn", "Zn", "Zn", "O", "O", "O", "O", "Zn", "Zn", "Zn", "Zn", "Zn", "Zn", "Zn", "O", "O", "O", "Y", "Zn", "O", "Y", "O", "O", "O", "O", "Y", "Y", "Y", "Si", "Si", "Si", "Si", "Si", "Y", "Y", "Y", "Si", "Si", "Si", "Si", "Si", "Y", "Y", "Y"], "cartesian_positions_angstrom": [[0.916, 0.951, -16.139], [-0.738, 4.746, -16.039], [2.496, 2.765, -16.03], [1.655, 4.996, -15.989], [4.894, 2.515, -15.902], [3.693, 4.799, -13.697], [3.615, 0.854, -13.661], [0.577, 2.706, -13.597], [1.58, 0.902, -12.978], [5.486, 0.603, -12.632], [2.549, 3.365, -12.574], [-0.004, 4.488, -12.543], [1.619, 4.698, -11.067], [1.624, 0.908, -11.018], [3.592, 1.939, -9.96], [-0.239, 2.127, -9.948], [-1.75, 4.307, -9.944], [1.618, 4.675, -8.485], [3.26, 1.893, -8.021], [-0.023, 1.876, -8.015], [-1.611, 4.648, -8.013], [0.061, 5.577, -7.559], [1.621, 2.878, -7.559], [3.176, 5.571, -7.557], [4.86, 2.803, -7.335], [-0.016, -0.01, -5.577], [4.859, 2.806, -5.412], [0.017, 5.603, -5.578], [1.619, 2.826, -5.578], [1.618, 4.675, -4.89], [3.21, 1.855, -4.904], [-1.618, 4.707, -4.904], [0.028, 1.853, -4.904], [1.619, 4.675, -2.929], [3.239, 1.87, -2.929], [-1.619, 4.675, -2.929], [0.0, 1.87, -2.929], [0.0, 0.0, -2.296], [4.858, 2.805, -2.296], [0.0, 5.61, -2.296], [1.619, 2.805, -2.296], [0.0, 0.0, -0.316], [4.858, 2.805, -0.316], [0.0, 5.61, -0.316], [1.619, 2.805, -0.316], [1.619, 4.675, 0.316], [3.239, 1.87, 0.316], [-1.619, 4.675, 0.316], [0.0, 1.87, 0.316], [1.619, 4.675, 2.296], [3.239, 1.87, 2.296], [-1.619, 4.675, 2.296], [0.0, 1.87, 2.296], [0.0, 0.0, 2.929], [4.858, 2.805, 2.929], [0.0, 5.61, 2.929], [1.619, 2.805, 2.929], [-0.015, 0.05, 4.907], [4.833, 2.801, 4.905], [0.008, 5.591, 4.943], [1.642, 2.761, 4.914], [1.655, 4.656, 5.523], [3.254, 1.871, 5.616], [-1.735, 4.634, 5.561], [0.027, 1.884, 5.666], [-0.373, 5.29, 7.421], [1.819, 3.982, 7.847], [-0.876, 2.642, 7.778], [3.481, 1.602, 7.635], [2.289, 3.598, 9.69], [-1.45, 3.072, 9.739], [3.416, 1.601, 9.808], [3.882, 4.629, 10.312], [1.401, 0.785, 10.428], [0.505, 2.809, 10.672], [4.197, 0.93, 11.942], [-0.363, 4.014, 12.287], [3.542, 4.718, 12.318], [2.015, 2.612, 12.408], [1.917, 0.489, 12.773], [4.383, 2.817, 13.165], [1.572, 4.653, 13.234], [5.98, 0.715, 15.486], [-1.18, 4.756, 15.544], [3.578, 1.013, 15.501], [2.732, 3.267, 15.626], [0.354, 2.913, 15.587], [1.358, 4.756, 17.7], [1.501, 1.088, 17.698], [4.69, 2.887, 17.708], [3.376, 5.158, 19.788], [2.53, 2.913, 19.81], [-0.737, 4.788, 19.807], [0.16, 2.561, 19.83], [4.01, 1.036, 19.852], [1.425, 4.664, 21.916], [1.469, 1.043, 21.936], [4.656, 3.024, 21.927]]}, "structure_relaxed_in_r2scan": {"lattice_angstrom": [[6.478, 0.0, 0.0], [-3.239, 5.61, 0.0], [-2.212, -0.042, 40.086]], "species": ["Si", "Si", "Si", "Si", "Si", "Y", "Y", "Y", "O", "O", "O", "O", "Y", "Zn", "Zn", "Zn", "Zn", "O", "O", "O", "O", "Zn", "Zn", "Zn", "Zn", "O", "O", "O", "O", "Zn", "Zn", "Zn", "Zn", "O", "O", "O", "O", "Zn", "Zn", "Zn", "Zn", "O", "O", "O", "O", "Zn", "Zn", "Zn", "Zn", "O", "O", "O", "O", "Zn", "Zn", "Zn", "Zn", "O", "O", "O", "O", "Zn", "Zn", "Zn", "Zn", "Zn", "Zn", "Zn", "O", "O", "O", "Y", "Zn", "O", "Y", "O", "O", "O", "O", "Y", "Y", "Y", "Si", "Si", "Si", "Si", "Si", "Y", "Y", "Y", "Si", "Si", "Si", "Si", "Si", "Y", "Y", "Y"], "cartesian_positions_angstrom": [[1.102, 1.057, -16.199], [-0.683, 4.791, -16.106], [2.559, 2.897, -16.071], [1.64, 5.086, -16.008], [4.925, 2.607, -15.914], [3.689, 4.859, -13.725], [3.622, 0.995, -13.612], [0.584, 2.781, -13.63], [1.56, 0.956, -12.999], [5.475, 0.634, -12.606], [2.55, 3.408, -12.664], [0.009, 4.57, -12.603], [1.607, 4.724, -11.094], [1.764, 0.74, -11.078], [3.481, 2.026, -9.951], [-0.035, 2.184, -9.943], [-1.859, 4.278, -9.928], [1.609, 4.678, -8.472], [3.234, 1.858, -7.985], [-0.027, 1.86, -8.017], [-1.625, 4.606, -7.988], [0.038, 5.552, -7.577], [1.615, 2.879, -7.558], [3.178, 5.554, -7.566], [4.843, 2.76, -7.336], [-0.021, -0.018, -5.571], [4.852, 2.788, -5.404], [0.008, 5.588, -5.567], [1.61, 2.821, -5.569], [1.611, 4.673, -4.896], [3.2, 1.841, -4.915], [-1.625, 4.691, -4.916], [0.022, 1.844, -4.911], [1.619, 4.675, -2.929], [3.239, 1.87, -2.929], [-1.619, 4.675, -2.929], [0.0, 1.87, -2.929], [0.0, 0.0, -2.296], [4.858, 2.805, -2.296], [0.0, 5.61, -2.296], [1.619, 2.805, -2.296], [0.0, 0.0, -0.316], [4.858, 2.805, -0.316], [0.0, 5.61, -0.316], [1.619, 2.805, -0.316], [1.619, 4.675, 0.316], [3.239, 1.87, 0.316], [-1.619, 4.675, 0.316], [0.0, 1.87, 0.316], [1.619, 4.675, 2.296], [3.239, 1.87, 2.296], [-1.619, 4.675, 2.296], [0.0, 1.87, 2.296], [0.0, 0.0, 2.929], [4.858, 2.805, 2.929], [0.0, 5.61, 2.929], [1.619, 2.805, 2.929], [0.02, 0.073, 4.919], [4.86, 2.817, 4.882], [0.024, 5.605, 4.962], [1.625, 2.783, 4.883], [1.706, 4.664, 5.527], [3.257, 1.923, 5.531], [-1.711, 4.638, 5.604], [0.041, 1.902, 5.771], [-0.096, 5.381, 7.286], [1.845, 3.615, 7.728], [-1.026, 2.942, 7.725], [3.363, 1.777, 7.583], [2.217, 3.578, 9.662], [-1.511, 3.082, 9.746], [3.373, 1.578, 9.798], [3.786, 4.634, 10.302], [1.372, 0.769, 10.421], [0.463, 2.786, 10.668], [4.16, 0.931, 11.921], [-0.404, 4.016, 12.279], [3.495, 4.742, 12.314], [1.977, 2.611, 12.365], [1.889, 0.483, 12.763], [4.331, 2.826, 13.122], [1.531, 4.636, 13.232], [5.933, 0.718, 15.54], [-1.102, 4.723, 15.54], [3.575, 0.976, 15.512], [2.693, 3.15, 15.603], [0.337, 2.864, 15.569], [1.338, 4.705, 17.69], [1.519, 1.064, 17.696], [4.667, 2.872, 17.72], [3.397, 5.09, 19.741], [2.51, 2.894, 19.809], [-0.719, 4.76, 19.788], [0.153, 2.545, 19.796], [3.967, 1.01, 19.813], [1.426, 4.649, 21.871], [1.45, 1.011, 21.89], [4.66, 2.992, 21.89]]}}], "notes_on_the_results": {"notes": ["in cell 1 one or more of the contact's atoms have at least four O neighbours, as in their oxide, which the mixed layer's thickness can miss; the barrier is that of this reacted interface", "in cell 1 the two interfaces together hold much more O than the semiconductor's formula gives, as the search could add and remove atoms; a real contact with less O to draw on could have another barrier", "at electron barriers under 0.37 eV the Fermi level is inside r²SCAN's own conduction band, whose electrons may hold the barrier up", "in its cell the two crystals have mixed, so the interface isn't abrupt: the barrier there is that of the mixed layer found, and not of the contact's own crystal and face, and the interface energy includes the heat of that reaction, as far as this thin cell and short search let it go", "the search could add or remove atoms at the chemical potentials given, as if from a reservoir, and the interface energy includes what that gained; had the two crystals been their only source, with pure elements left over, the same cells would give −1.14 J/m², or less if those elements reacted in turn"]}, "run_times": ["structure search with the learned potential PET-MAD (98 atoms): 479 s on 16 vCPUs (AMD EPYC).", "r²SCAN relaxation in our DFT code (98 atoms): 105 s on 16 vCPUs (AMD EPYC).", "r²SCAN single point in our DFT code (98 atoms): 537 s on 16 vCPUs (Intel Xeon)."]}